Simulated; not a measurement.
{"formula": "Sc5CSe2", "space_group": "Pbam", "property": "orbital make-up of the electronic states", "method": {"name": "r²SCAN, with Löwdin's projections of the states", "program": "our DFT code", "known_error": "In our tests on 61 crystals, our DFT code and VASP agreed within 0.05 eV on a centre and 1 point on a share nine times in ten, but another choice of orbitals often changes a share by 10 to 60% of itself, and typically moves a centre by 0.1 eV, or by 0.3 for an early metal's d and 0.7 for a metal's p."}, "notes": ["Our DFT code projects the states on free atoms' orbitals, made orthogonal by Löwdin's method, and our own script averages over energy, so counts and shares are approximate.", "A shell's centre is the mean energy of the middle 80% of its filled states, over all its element's atoms, and its marks are the means around their 10% and 90% points. Its count includes its share of the bonds, so a formally empty shell has one too.", "Energies are from the Fermi level, and states are counted down to −17 eV. A shell may have gaps between its marks, so its centre is a mean and needn't be a level. Weight in a distant band can pull a mark far out, and the centre too.", "Densities of states are of both spins, and are converged to about 5%, except beside narrow peaks and in dips. Those at the Fermi level are averaged over about 0.1 eV, so beside a steep edge they take in its tail.", "The rest of the states lies in shells that aren't named, such as most elements' outer s, or in no orbital, as between the atoms. Most metals' empty p shells aren't projected on, so their neighbours' counts and shares take in part of that weight.", "The d shell of Sc is wide enough to take in part of the neighbours' states, so its weight in the filled states and at the Fermi level can be too high.", "These states are calculated without spin–orbit coupling, which would split Se 4p."], "caution": "The crystal's structure or ground state is in some doubt; see the notes after the results.", "values": {"filled_shells": {"Sc 3d": {"electrons_per_atom": 1.9, "centre_eV": -1.92, "lower_mark_eV": -6.8, "upper_mark_eV": -0.2}, "C 2p": {"electrons_per_atom": 3.5, "centre_eV": -2.71, "lower_mark_eV": -3.5, "upper_mark_eV": -2.0}, "Se 4p": {"electrons_per_atom": 4.7, "centre_eV": -5.12, "lower_mark_eV": -6.2, "upper_mark_eV": -3.4}}, "states_at_the_fermi_level_per_eV_per_atom": 0.56, "mean_states_per_eV_per_atom_in_ranges_from_the_fermi_level": {"−1.5 to 0 eV": 0.58, "−0.3 to 0 eV": 0.78, "0 to 0.3 eV": 0.59, "0 to 1.5 eV": 0.65}, "shares_at_the_fermi_level_percent": {"Sc 3d": 84, "C 2p": 2, "Se 4p": 2, "the rest": 12}, "states_at_the_fermi_level_per_eV_per_atom_of_its_element": {"Sc 3d": 0.76, "C 2p": 0.097, "Se 4p": 0.04}}, "structure": {"cell": {"a": 8.314, "b": 10.267, "c": 3.483}, "sites": [["Sc", "2a", 0, 0, 0], ["Sc", "4g", 0.0952, 0.2932, 0], ["Sc", "4h", 0.1695, 0.5505, 0.5], ["C", "2c", 0, 0.5, 0], ["Se", "4h", 0.1428, 0.8192, 0.5]], "relaxed_in": "r²SCAN", "starting_structure": "a calculated one from the Alexandria database"}, "ground_state": {"method": "r²SCAN", "program": "our DFT code", "energy_above_hull_meV_per_atom": 65, "magnetic_order": "antiferromagnetic"}, "notes_on_the_results": {"notes": ["Within 1.5 eV of the Fermi level the density of states, per eV and atom and averaged over about 0.1 eV, is highest (0.94) at the upper end of that range. Within 1.5 eV of the Fermi level it is lowest (0.041) at the lower end of that range.", "The remaining notes are on the crystal's structure and ground state.", "Only some starts reach its moments, and DFT often gives such a metal moments that the real one lacks, so this one's may not be real."]}, "run_times": {"this_property": ["Our DFT code, r²SCAN single point with density of states (32 atoms, 100 k-points, 560-point k-mesh for the density of states, spin-polarised): 4.3 min on 16 vCPUs (AMD EPYC)."]}}